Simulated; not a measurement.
{"series": "added X (4.1 per nm², or 1 for each (1×1) cell of the unreconstructed face), on bare InP(110)", "what_changes": "the halogen X", "about": "These values are gathered from the members' own records, and the series may have further members that aren't given here. A pair of members is compared in the methods that have both. The methods disagree on it if two put it in opposite orders, each by more than any stated margin, and it's otherwise too close to tell if one is within that margin. Signs are counted likewise. A percentage is null where the mean size is within the margin. Agreement between methods doesn't show that they're right.", "quantities": [{"quantity": "the mean energy of 1/2 X₂(g) → X(surface), in eV", "methods_and_checks": ["r²SCAN+rVV10, on the lowest structures that a search on learned potentials and DFT's relaxations found. A mean or a change counts from the starting surface. RPBE, rev-vdW-DF2 and HSE06 are single points on the r²SCAN+rVV10 structures and lattice, and of those only rev-vdW-DF2 has dispersion. The cell keeps the untreated lattice, so a modified layer can be strained. Energies have no zero-point, thermal or spin–orbit terms, and none is a barrier. Against measurements, r²SCAN+rVV10 overbound atoms on metals by a mean 12% of their bonds (28% for halogens), where RPBE erred by 5%, and its shifts of levels were off by 38%. Both missed our marks. No binding energy was checked on a semiconductor."], "members": [{"member": "F", "note": "Back bonds broken in the cell: 2. Added atoms that lie beneath a neighbour: 2. Atoms other than H, N, O, S and halogens that lie over 1.2 Å from the starting places that they best match: 1 P (up to 2.7 Å; 1 lifted by over 1.5 Å, and at most 1.8).", "r²SCAN+rVV10": -3.5, "RPBE": -3.03, "rev-vdW-DF2": -3.28, "HSE06": -3.34}, {"member": "Cl", "note": "Back bonds broken in the cell: 10. Added atoms that lie beneath a neighbour: 1. Atoms other than H, N, O, S and halogens that lie over 1.2 Å from the starting places that they best match: 3 In (up to 3.7 Å) and 3 P (up to 6.1 Å). New bonds among the surface's own atoms: 2 In–In, 2 In–P and 5 P–P.", "r²SCAN+rVV10": -2.06, "RPBE": -1.62, "rev-vdW-DF2": -1.91, "HSE06": -1.8}, {"member": "Br", "note": "Back bonds broken in the cell: 10. Added atoms that lie beneath a neighbour: 0. Atoms other than H, N, O, S and halogens that lie over 1.2 Å from the starting places that they best match: 3 In (up to 3.8 Å) and 3 P (up to 6.1 Å). New bonds among the surface's own atoms: 2 In–In, 2 In–P and 5 P–P.", "r²SCAN+rVV10": -1.85, "RPBE": -1.33, "rev-vdW-DF2": -1.69, "HSE06": -1.57}, {"member": "I", "note": "Back bonds broken in the cell: 3. Added atoms that lie beneath a neighbour: 0. Atoms other than H, N, O, S and halogens that lie over 1.2 Å from the starting places that they best match: 3 In (up to 1.9 Å) and 3 P (up to 4.3 Å). New bonds among the surface's own atoms: 3 P–P.", "r²SCAN+rVV10": -1.5, "RPBE": -0.9, "rev-vdW-DF2": -1.34, "HSE06": -1.19}], "agreement": {"margin": 0.03, "all methods": {"on_each_member's_sign": {"agree": 4, "disagree": 0}, "on_each_pair's_order": {"agree": 6, "disagree": 0}}, "RPBE against r²SCAN+rVV10": {"on_each_member's_sign": {"agree": 4, "disagree": 0}, "on_each_pair's_order": {"agree": 6, "disagree": 0}, "mean_difference": 0.508, "mean_absolute_difference_as_percent_of_the_mean_size": 22.8, "mean_absolute_difference_in_changes_between_members_as_percent_of_their_mean_size": 8.5}, "rev-vdW-DF2 against r²SCAN+rVV10": {"on_each_member's_sign": {"agree": 4, "disagree": 0}, "on_each_pair's_order": {"agree": 6, "disagree": 0}, "mean_difference": 0.173, "mean_absolute_difference_as_percent_of_the_mean_size": 7.7, "mean_absolute_difference_in_changes_between_members_as_percent_of_their_mean_size": 3.4}, "HSE06 against r²SCAN+rVV10": {"on_each_member's_sign": {"agree": 4, "disagree": 0}, "on_each_pair's_order": {"agree": 6, "disagree": 0}, "mean_difference": 0.253, "mean_absolute_difference_as_percent_of_the_mean_size": 11.3, "mean_absolute_difference_in_changes_between_members_as_percent_of_their_mean_size": 7.6}}}, {"quantity": "the rise of the vacuum level over the slab's inside, in eV", "methods_and_checks": ["r²SCAN+rVV10, on the lowest structures that a search on learned potentials and DFT's relaxations found. A mean or a change counts from the starting surface. RPBE, rev-vdW-DF2 and HSE06 are single points on the r²SCAN+rVV10 structures and lattice, and of those only rev-vdW-DF2 has dispersion. The cell keeps the untreated lattice, so a modified layer can be strained. Energies have no zero-point, thermal or spin–orbit terms, and none is a barrier. Against measurements, r²SCAN+rVV10 overbound atoms on metals by a mean 12% of their bonds (28% for halogens), where RPBE erred by 5%, and its shifts of levels were off by 38%. Both missed our marks. No binding energy was checked on a semiconductor. A rebuilt layer's shift of levels depends on the structure that its search ended in, which all the methods share. In 76 such layers a second search moved it by a mean 22% (0.24 eV) in r²SCAN+rVV10, and by up to 2 eV, with a change of sign. It moved 78 plain overlayers' shifts by a mean 4%, and seven of those by 0.05 to 0.5 eV."], "members": [{"member": "F", "r²SCAN+rVV10": 0.05, "RPBE": 0.06, "rev-vdW-DF2": 0.09, "HSE06": 0.08}, {"member": "Cl", "r²SCAN+rVV10": 0.89, "RPBE": 0.9, "rev-vdW-DF2": 0.89, "HSE06": 0.95}, {"member": "Br", "r²SCAN+rVV10": 0.79, "RPBE": 0.79, "rev-vdW-DF2": 0.78, "HSE06": 0.85}, {"member": "I", "r²SCAN+rVV10": 0.87, "RPBE": 0.85, "rev-vdW-DF2": 0.81, "HSE06": 0.93}], "agreement": {"margin": 0.03, "all methods": {"on_each_member's_sign": {"agree": 4, "disagree": 0}, "on_each_pair's_order": {"agree": 4, "disagree": 0, "too_close_to_tell": 2}}, "RPBE against r²SCAN+rVV10": {"on_each_member's_sign": {"agree": 4, "disagree": 0}, "on_each_pair's_order": {"agree": 5, "disagree": 0, "too_close_to_tell": 1}, "mean_difference": 0.0, "mean_absolute_difference_as_percent_of_the_mean_size": 1.5, "mean_absolute_difference_in_changes_between_members_as_percent_of_their_mean_size": 3.8}, "rev-vdW-DF2 against r²SCAN+rVV10": {"on_each_member's_sign": {"agree": 4, "disagree": 0}, "on_each_pair's_order": {"agree": 4, "disagree": 0, "too_close_to_tell": 2}, "mean_difference": -0.0075, "mean_absolute_difference_as_percent_of_the_mean_size": 4.2, "mean_absolute_difference_in_changes_between_members_as_percent_of_their_mean_size": 11.9}, "HSE06 against r²SCAN+rVV10": {"on_each_member's_sign": {"agree": 4, "disagree": 0}, "on_each_pair's_order": {"agree": 5, "disagree": 0, "too_close_to_tell": 1}, "mean_difference": 0.0525, "mean_absolute_difference_as_percent_of_the_mean_size": 8.1, "mean_absolute_difference_in_changes_between_members_as_percent_of_their_mean_size": 3.5}}}, {"quantity": "the energy to take off InX₃(g), in eV", "methods_and_checks": ["r²SCAN+rVV10. Each value is one local removal from the lowest structure that a search found, with ligands from within 5 Å. What stays behind was only relaxed, so a value is an upper bound, and can jump by several eV between members with the atom that was within reach and how well its hole heals. All the methods share those structures, so their agreement doesn't make such a jump a trend in etching. None has been checked against a measurement. RPBE, rev-vdW-DF2 and HSE06 are single points on the r²SCAN+rVV10 structures and lattice, and of those only rev-vdW-DF2 has dispersion. The cell keeps the untreated lattice, so a modified layer can be strained. Energies have no zero-point, thermal or spin–orbit terms, and none is a barrier."], "members": [{"member": "F", "note": "Bonds cut: 3 In–P, 2 In–F and 2 P–F. It had 1 of its 3 ligands, and took 2 from other atoms. With the rest in its lowest known form it would be 4.40 eV in r²SCAN+rVV10.", "r²SCAN+rVV10": 5.04, "RPBE": 2.83, "rev-vdW-DF2": 4.07, "HSE06": 4.33}, {"member": "Cl", "note": "Bonds cut: 3 In–P and 3 In–Cl. It had 1 of its 3 ligands, and took 2 from other atoms.", "r²SCAN+rVV10": 3.89, "RPBE": 2.36, "rev-vdW-DF2": 3.42, "HSE06": 3.08}, {"member": "Br", "note": "Bonds cut: 3 In–P and 3 In–Br. It had 1 of its 3 ligands, and took 2 from other atoms. With the rest in its lowest known form it would be 3.62 eV in r²SCAN+rVV10.", "r²SCAN+rVV10": 4.0, "RPBE": 2.2, "rev-vdW-DF2": 3.48, "HSE06": 3.08}, {"member": "I", "note": "Bonds cut: 2 In–I and 3 In–P. It had 1 of its 3 ligands, and took 2 from other atoms. With the rest in its lowest known form it would be 3.67 eV in r²SCAN+rVV10.", "r²SCAN+rVV10": 3.83, "RPBE": 1.84, "rev-vdW-DF2": 3.29, "HSE06": 2.92}], "agreement": {"margin": 0.03, "all methods": {"on_each_member's_sign": {"agree": 4, "disagree": 0}, "on_each_pair's_order": {"agree": 5, "disagree": 1}}, "RPBE against r²SCAN+rVV10": {"on_each_member's_sign": {"agree": 4, "disagree": 0}, "on_each_pair's_order": {"agree": 5, "disagree": 1}, "mean_difference": -1.88, "mean_absolute_difference_as_percent_of_the_mean_size": 44.9, "mean_absolute_difference_in_changes_between_members_as_percent_of_their_mean_size": 59.6}, "rev-vdW-DF2 against r²SCAN+rVV10": {"on_each_member's_sign": {"agree": 4, "disagree": 0}, "on_each_pair's_order": {"agree": 6, "disagree": 0}, "mean_difference": -0.625, "mean_absolute_difference_as_percent_of_the_mean_size": 14.9, "mean_absolute_difference_in_changes_between_members_as_percent_of_their_mean_size": 40.6}, "HSE06 against r²SCAN+rVV10": {"on_each_member's_sign": {"agree": 4, "disagree": 0}, "on_each_pair's_order": {"agree": 5, "disagree": 0, "too_close_to_tell": 1}, "mean_difference": -0.838, "mean_absolute_difference_as_percent_of_the_mean_size": 20.0, "mean_absolute_difference_in_changes_between_members_as_percent_of_their_mean_size": 19.5}}}, {"quantity": "the energy to take off PX₃(g), in eV", "methods_and_checks": ["r²SCAN+rVV10. Each value is one local removal from the lowest structure that a search found, with ligands from within 5 Å. What stays behind was only relaxed, so a value is an upper bound, and can jump by several eV between members with the atom that was within reach and how well its hole heals. All the methods share those structures, so their agreement doesn't make such a jump a trend in etching. None has been checked against a measurement. RPBE, rev-vdW-DF2 and HSE06 are single points on the r²SCAN+rVV10 structures and lattice, and of those only rev-vdW-DF2 has dispersion. The cell keeps the untreated lattice, so a modified layer can be strained. Energies have no zero-point, thermal or spin–orbit terms, and none is a barrier."], "members": [{"member": "F", "note": "Bonds cut: 1 In–P and 1 P–F. It had 3 of its 3 ligands already.", "r²SCAN+rVV10": 0.67, "RPBE": -0.07, "rev-vdW-DF2": 0.39, "HSE06": 0.39}, {"member": "Cl", "note": "Bonds cut: 3 In–P and 5 In–Cl. It had none of its 3 ligands, and took 3 from other atoms.", "r²SCAN+rVV10": 4.65, "RPBE": 2.7, "rev-vdW-DF2": 3.63, "HSE06": 3.83}, {"member": "Br", "note": "Bonds cut: 3 In–P and 5 In–Br. It had none of its 3 ligands, and took 3 from other atoms.", "r²SCAN+rVV10": 5.17, "RPBE": 2.92, "rev-vdW-DF2": 4.08, "HSE06": 4.28}, {"member": "I", "note": "Bonds cut: 4 In–P and 3 In–I. It had none of its 3 ligands, and took 3 from other atoms. With the rest in its lowest known form it would be 5.23 eV in r²SCAN+rVV10.", "r²SCAN+rVV10": 6.89, "RPBE": 3.63, "rev-vdW-DF2": 5.55, "HSE06": 5.65}], "agreement": {"margin": 0.03, "all methods": {"on_each_member's_sign": {"agree": 3, "disagree": 1}, "on_each_pair's_order": {"agree": 6, "disagree": 0}}, "RPBE against r²SCAN+rVV10": {"on_each_member's_sign": {"agree": 3, "disagree": 1}, "on_each_pair's_order": {"agree": 6, "disagree": 0}, "mean_difference": -2.05, "mean_absolute_difference_as_percent_of_the_mean_size": 47.2, "mean_absolute_difference_in_changes_between_members_as_percent_of_their_mean_size": 41.0}, "rev-vdW-DF2 against r²SCAN+rVV10": {"on_each_member's_sign": {"agree": 4, "disagree": 0}, "on_each_pair's_order": {"agree": 6, "disagree": 0}, "mean_difference": -0.933, "mean_absolute_difference_as_percent_of_the_mean_size": 21.5, "mean_absolute_difference_in_changes_between_members_as_percent_of_their_mean_size": 16.9}, "HSE06 against r²SCAN+rVV10": {"on_each_member's_sign": {"agree": 4, "disagree": 0}, "on_each_pair's_order": {"agree": 6, "disagree": 0}, "mean_difference": -0.807, "mean_absolute_difference_as_percent_of_the_mean_size": 18.6, "mean_absolute_difference_in_changes_between_members_as_percent_of_their_mean_size": 15.4}}}, {"quantity": "the energy to take off InX(g), in eV", "methods_and_checks": ["r²SCAN+rVV10. Each value is one local removal from the lowest structure that a search found, with ligands from within 5 Å. What stays behind was only relaxed, so a value is an upper bound, and can jump by several eV between members with the atom that was within reach and how well its hole heals. All the methods share those structures, so their agreement doesn't make such a jump a trend in etching. None has been checked against a measurement. RPBE, rev-vdW-DF2 and HSE06 are single points on the r²SCAN+rVV10 structures and lattice, and of those only rev-vdW-DF2 has dispersion. The cell keeps the untreated lattice, so a modified layer can be strained. Energies have no zero-point, thermal or spin–orbit terms, and none is a barrier."], "members": [{"member": "Cl", "note": "Bonds cut: 2 In–P and 2 In–Cl. It had 1 of its 1 ligand already.", "r²SCAN+rVV10": 2.8, "RPBE": 1.2, "rev-vdW-DF2": 2.0, "HSE06": 2.23}, {"member": "Br", "note": "Bonds cut: 3 In–P. It had 1 of its 1 ligand already. For this product no atom was tried with its neighbours' ligands, which could cost less.", "r²SCAN+rVV10": 3.01, "RPBE": 1.51, "rev-vdW-DF2": 2.32, "HSE06": 2.48}, {"member": "I", "note": "Bonds cut: 3 In–P. It had 1 of its 1 ligand already. With the rest in its lowest known form it would be 2.82 eV in r²SCAN+rVV10.", "r²SCAN+rVV10": 3.3, "RPBE": 1.59, "rev-vdW-DF2": 2.52, "HSE06": 2.89}], "agreement": {"margin": 0.03, "all methods": {"on_each_member's_sign": {"agree": 3, "disagree": 0}, "on_each_pair's_order": {"agree": 3, "disagree": 0}}, "RPBE against r²SCAN+rVV10": {"on_each_member's_sign": {"agree": 3, "disagree": 0}, "on_each_pair's_order": {"agree": 3, "disagree": 0}, "mean_difference": -1.6, "mean_absolute_difference_as_percent_of_the_mean_size": 52.8, "mean_absolute_difference_in_changes_between_members_as_percent_of_their_mean_size": 42.0}, "rev-vdW-DF2 against r²SCAN+rVV10": {"on_each_member's_sign": {"agree": 3, "disagree": 0}, "on_each_pair's_order": {"agree": 3, "disagree": 0}, "mean_difference": -0.757, "mean_absolute_difference_as_percent_of_the_mean_size": 24.9, "mean_absolute_difference_in_changes_between_members_as_percent_of_their_mean_size": 22.0}, "HSE06 against r²SCAN+rVV10": {"on_each_member's_sign": {"agree": 3, "disagree": 0}, "on_each_pair's_order": {"agree": 3, "disagree": 0}, "mean_difference": -0.503, "mean_absolute_difference_as_percent_of_the_mean_size": 16.6, "mean_absolute_difference_in_changes_between_members_as_percent_of_their_mean_size": 32.0}}}]}